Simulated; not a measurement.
{"formula": "Hg2GeO4", "space_group": "Fddd", "property": "point defect", "of": {"defect": "N on O's site"}, "method": {"name": "HSE06 supercell at one k-point, with the atoms held where r²SCAN+rVV10 left them after a search in PBEsol, and corrected for its size", "program": "VASP 6.6.1, with our DFT code for the band gap and the permittivities, and pydefect 0.10.1 for the correction"}, "notes": ["Charges from +1 to −1 were calculated, in a supercell of 56 atoms whose images lie 10.2 Å apart. There, at one mean-value k-point, away from Γ, VASP relaxed ten defect structures with PBEsol, and then, with r²SCAN+rVV10, the best at each charge that the defect held. A relaxation stops, often at its first step in the second functional, once it is predicted to gain under 4 meV more in the first or 8 meV in the second, and that gain is counted. One that runs out of steps may have up to 50 meV left. The size correction (after Kumagai and Oba) uses a static permittivity of 8.8 to 14.6 by axis.", "VASP then ran HSE06 on three of the defect's structures and on the perfect cell, with the atoms held. Those are the states that were stable in r²SCAN or might become so, and the hybrid hasn't tested any other charge. The valence-band top is the perfect cell's highest level, moved by r²SCAN's step from its k-point to the true top, and the gap of 2.3 eV is HSE06's by our DFT code. These values leave out spin–orbit coupling, which hardly changes the ground state's gap.", "Each charge's spin was chosen at a k-point that splits degenerate levels, and in PBEsol unless another came close there, so a higher one may be the true one. Only the nearest neighbours are listed, so longer bonds may be left out.", "The remaining notes are on the crystal's structure and ground state.", "The gap in r²SCAN+rVV10 is typically 20 to 30% too narrow, by our tests."], "caution": "Some of these results are doubtful; see the notes after them.", "values": {"host_band_gap_eV": 2.29, "stable_charges": [1, 0, -1], "transition_levels": [{"charges": "+1/0", "above_valence_band_eV": 0.51, "below_conduction_band_eV": 1.78}, {"charges": "0/-1", "above_valence_band_eV": 1.66, "below_conduction_band_eV": 0.63}]}, "structure": {"origin_choice": 2, "cell": {"a": 6.639, "b": 10.483, "c": 11.529}, "sites": [["Hg", "16f", 0.125, 0.4512, 0.125], ["Ge", "8a", 0.125, 0.125, 0.125], ["O", "32h", 0.0187, 0.268, 0.4584]], "relaxed_in": "r²SCAN+rVV10", "starting_structure": "a measured one from the Crystallography Open Database"}, "ground_state": {"method": "r²SCAN+rVV10", "program": "our DFT code", "energy_above_hull_meV_per_atom": 18, "magnetic_order": "none"}, "notes_on_the_results": {"notes": ["As the Fermi level rises through the gap, the defect's charge goes from +1 to 0, then −1. (+1/0) lies 0.51 eV above the valence-band top and 1.78 eV below the conduction-band bottom. (0/−1) lies 1.66 eV above the valence-band top and 0.63 eV below the conduction-band bottom.", "Counting from the valence-band top, the study from r²SCAN+rVV10's energies, in the same gap, has (+1/0) at 0.78 eV; (0/−1) at 1.72 eV.", "At a charge of −1, it has 1 Ge at 1.82 Å and 2 Hg at 2.04 to 2.34 Å, where O had 1 Ge at 1.76 Å and 1 Hg at 2.07 Å. At a charge of 0, with one unpaired electron and 69% of the atoms' spin on one N, it has 1 Ge at 1.87 Å and 1 Hg at 2.07 Å, where O had 1 Ge at 1.76 Å and 1 Hg at 2.07 Å. At a charge of +1, with two unpaired electrons and 50% of the atoms' spin on one N, it has 1 Ge at 1.89 Å and 1 Hg at 2.10 Å, where O had 1 Ge at 1.76 Å and 1 Hg at 2.07 Å.", "At a charge of +1, HSE06 leaves a force of 0.8 eV/Å, net of any in the perfect cell, on an atom, so that state might gain up to some tenths of an eV by relaxing.", "The remaining notes are on the crystal's structure and ground state.", "Learned potentials relaxed some other structures of this formula and put them higher, and DFT didn't calculate them, so one may still be lower."], "on_the_method": {"known_error": "Only two deep acceptors' levels were checked, which were 0.06 and 0.13 eV deeper than measured."}}, "run_times": {"this_property": ["Our DFT code, r²SCAN single point, 2 runs (14 atoms): 8 s (45 k-points) and 15 s (6×6×6 k-mesh) on 4 vCPUs (AMD EPYC).", "Our DFT code, r²SCAN single point with band energies, 3 runs (14 atoms): from 8 s (45 k-points, bands at 12 k-points) to 14 s (45 k-points, bands at 58 k-points) on 4 vCPUs (AMD EPYC), summing to 33 s.", "Our DFT code, HSE06 single point with band energies (14 atoms, 105 k-points, bands at 3 k-points): 2.0 min on 16 vCPUs (AMD EPYC).", "Our DFT code, r²SCAN DFPT Γ-point phonons, permittivity and Born charges with their ground state (14 atoms, 5×5×5 k-mesh, further k-points of its own for the field's response): 86 s on 16 vCPUs (AMD EPYC).", "pydefect, finite-size charge corrections, 12 runs: 2 to 3 s each on 4 vCPUs, summing to 25 s.", "Its runs, timed or not, include those on the perfect crystal, and the semilocal search for the defect's structures."]}}